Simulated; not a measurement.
{"formula": "Rb2CuCoCl6", "space_group": "C2/m", "property": "Bader charges", "method": {"name": "r²SCAN+U (U = 2.3 eV on Co), with Bader's analysis of the density", "program": "our DFT code", "known_error": "In our tests on over 100 crystals, our DFT code's and VASP's mean charges of an element differed by 0.01 e in the median, and by about 0.3 e at most, in perchlorates, where our DFT code's match a calculation with all the electrons."}, "notes": ["A Bader charge is not an oxidation state: in a salt it's usually smaller, and in an alloy it also counts how the atoms share the space.", "Our own script averages the atoms' charges, and gives any maximum of the density on a bond between two like atoms of a non-metal or metalloid to those atoms.", "The remaining notes are on the crystal's structure and ground state.", "r²SCAN binds monovalent Cu in halides too weakly against divalent Cu and the metal, by 0.3 to 0.5 eV for each Cu atom in our tests against measurement. So it makes the real CuCl, CuBr and CuI unstable, and halides with less Cu too stable.", "r²SCAN+U can choose the wrong magnetic order, or give one to a crystal that really has none.", "With a U, an order of the d orbitals can distort a crystal far more than it really does."], "caution": "The crystal's structure or ground state is in some doubt; see the notes after the results.", "values": {"mean_charges_e": {"Rb": 0.88, "Cu": 1.01, "Co": 1.27, "Cl": -0.67}, "mean_basin_volumes_Å3": {"Rb": 26.7, "Cu": 11.1, "Co": 10.7, "Cl": 28.0}}, "structure": {"cell": {"a": 12.405, "b": 6.86, "c": 6.837, "beta": 123.25}, "sites": [["Rb", "4i", 0.25, 0, 0.7499], ["Cu", "2a", 0, 0, 0], ["Co", "2d", 0, 0.5, 0.5], ["Cl", "4i", 0.2767, 0, 0.2764], ["Cl", "8j", 0.0008, 0.2376, 0.7622]], "relaxed_in": "r²SCAN+U (U = 2.3 eV on Co)", "starting_structure": "a calculated one from the Alexandria database"}, "ground_state": {"method": "r²SCAN+U", "program": "our DFT code", "energy_above_hull_meV_per_atom": 19, "magnetic_order": "ferrimagnetic", "kind_of_order_is_decided_in_this_method": false}, "notes_on_the_results": {"notes": ["The remaining notes are on the crystal's structure and ground state.", "The crystal's structure is within 0.1 Å of space group I4/mmm.", "The crystal's relaxation began in space group I4/mmm with 10 atoms in the primitive cell, and didn't keep that symmetry.", "The magnetic order is undecided, since the lowest states are too close to rank with confidence.", "The gap depends on the order: in r²SCAN+U and on the same k-points, another state, with opposed spins and no net moment, has a gap that is 0.29 eV wider.", "The crystal has moments on Cu, which has no U, and in our tests on such compounds the gap in r²SCAN+U was typically a third of HSE06's."]}, "run_times": {"this_property": ["Our DFT code, r²SCAN+U single point with Bader charges (10 atoms, 200 k-points, spin-polarised): 29 s on 16 vCPUs (Intel Xeon)."]}}